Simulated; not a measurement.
{"formula": "Ba2YNbO6", "space_group": "Pn-3", "property": "effective masses", "method": {"name": "r²SCAN without spin–orbit coupling or phonons, as the bare bands' conductivity masses, averaged over each edge's carriers at 300 K", "program": "The DFT code and BoltzTraP2 26.3.1", "known_error": "In our tests against HSE06 with spin–orbit coupling, r²SCAN's mean masses were 8% off for the electrons of 12 semiconductors and 13% off for the holes of nine, which were mostly too light."}, "notes": ["The distance to the next band is the least at one k-point, among the states within 0.1 eV of the edge.", "The calculated cell is nearly 4 copies of a smaller one. That folds the bands, so the next band can be the same one, brought from another wavevector.", "The remaining notes are on the crystal's structure and ground state.", "In a wide-gap oxide of Ti, V, Nb, Ta, Mo or W, the gap in r²SCAN is typically 0 to 15% below the measured edge of absorption, by our tests."], "structure": {"origin_choice": 2, "cell": {"a": 8.46}, "sites": [["Ba", "2a", 0.25, 0.25, 0.25], ["Ba", "6d", 0.25, 0.75, 0.75], ["Y", "4b", 0, 0, 0], ["Nb", "4c", 0.5, 0.5, 0.5], ["O", "24h", 0.0038, 0.5039, 0.7642]], "relaxed_in": "r²SCAN", "starting_structure": "a calculated one from the Materials Project"}, "values": {"electron_mass_mₑ": 0.79, "electron_density_of_states_mass_mₑ": 5.4, "effective_density_of_conduction_states_at_300_K_per_cm3": 3.1e+20, "distance_to_the_next_conduction_band_eV": 0.0, "hole_mass_mₑ": 2.2, "hole_density_of_states_mass_mₑ": 7.0, "effective_density_of_valence_states_at_300_K_per_cm3": 4.7e+20, "distance_to_the_next_valence_band_eV": 0.0}, "ground_state": {"method": "r²SCAN", "program": "dft", "energy_above_hull_meV_per_atom": 0, "magnetic_order": "none"}, "notes_on_the_results": {"notes": ["Three bands meet at the conduction bottom, to within 5 meV.", "Three bands meet at the valence top, to within 5 meV.", "The remaining notes are on the crystal's structure and ground state.", "The crystal's structure is within 0.1 Å of space group Fm-3m."]}, "run_times": {"this_property": ["r²SCAN single point with band energies, 6 runs (40 atoms, 3×3×3 k-mesh): from 16 s (bands at 11 k-points) to 1.7 min (bands at 320 k-points) on 16 vCPUs (Intel Xeon), summing to 7.1 min.", "r²SCAN single point with band energies (40 atoms, 3×3×3 k-mesh, bands at 2 k-points): 18 s on 4 vCPUs (Intel Xeon).", "BoltzTraP2, band interpolation and Boltzmann transport (40 atoms, 21 bands, 392 irreducible k-points): 12 s on 4 vCPUs (AMD EPYC).", "Together these used 1.9 vCPU-hours."]}}